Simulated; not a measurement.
{"subject": "a clean grain boundary", "material": "W (bcc)", "boundary": "Σ29 (730)[001] symmetric tilt boundary", "method": "Plane-wave PAW DFT in our DFT code, at 0 K, without vibrations or spin–orbit coupling. The cell is a periodic bicrystal of 62 atoms, with two equivalent boundaries about 13 Å apart. r²SCAN relaxed its atoms (to 0.01 eV/Å, from a shaken start in place of the program's test for saddles) and its third vector, with the other two held at r²SCAN's bulk lattice. The boundary's energy is the bicrystal's excess over the perfect crystal, on the same k-points in the plane. The work of separation is the energy to part one boundary into two faces in the same repeat, so it has no plastic work and no larger reconstruction. The faces are as the cut leaves them, and may keep part of the boundary. r²SCAN relaxed the faces on a coarser mesh, and their energy is on the bicrystal's. The values in PBEsol and RPBE are single points on r²SCAN's structures, scaled evenly to each method's own bulk volume. The bicrystal's mesh has 88 k-points, a Gaussian smearing of 0.15 eV is extrapolated to none, and the smooth cutoff's middle is 450 eV in r²SCAN, 450 eV in PBEsol and 450 eV in RPBE. The search for lower electronic states was on for these energies.", "search": "Potentials only proposed the structures. 903 trials, many with annealing, varied the grains' slide and the boundary's number of atoms, in repeats of up to 2 coincidence cells. Most ran on the learned potential NEP89, and the learned potential PET-MAD ranked the best. The first two searches, which were independent, ended on the same energy. r²SCAN relaxed 5 candidates, and this is the lowest that ended soundly, or the simplest within 0.003 J/m² plus 0.7% of it. The cut is the weakest that the potential found among 44 flat and wavy ones, with the two weakest compared in r²SCAN.", "lab_check": "This sort missed its lab check, of clean boundaries in metals. The median of three of our higher-energy boundaries stood for a polycrystal. The energies were measured hot, and ours are at 0 K. Works of separation are unchecked.", "our_tests": "These are of samples from all our crystals. Of 62 boundaries searched again, about three times as long and from other seeds, 4 fell by 3 to 5% in energy and no other by over 1%. In 30, grains 1.7 times as thick changed the energy by 1.3% on average (at most 6.5%), and the excess volume by 0.03 Å (10% of its mean). Relaxing 13 again, with no symmetry and the program's own tolerances and test for saddles, left 12 within 0.5%, while one grain of the other transformed. On six, VASP's r²SCAN was within 3% of our DFT code's in the work of separation, and in the energy within 4%, or 0.003 J/m² for a twin of 0.02.", "geometry": {"relation": "The upper grain is the lower one turned by 180° about the boundary's normal.", "disorientation_deg": 43.6, "lower_grain's_directions": {"x": "[001]", "y": "[3-70]"}, "r²SCAN_lattice_constants_A": [3.169, 3.169, 3.169], "in_series": ["symmetric tilt about [001], at 46.4° (the tilt angle, which is 0° on (100))"]}, "boundary_energy_J_m2": {"r²SCAN": 2.956, "PBEsol": 2.824, "RPBE": 2.621}, "work_of_separation_J_m2": {"r²SCAN": 5.18, "PBEsol": 5.36, "RPBE": 4.5}, "agreement": "The methods agree on the sign of the boundary's energy, and span 11% of r²SCAN's value. The methods agree on the sign of the work of separation, and span 17% of r²SCAN's value.", "r²SCAN_form": {"about": "A bond joins atoms within 3.83 Å. An atom is disturbed if its nearest shells, of twelve or more atoms, lie, as a root mean square, over a tenth of the shortest bond from their places in either grain. A hole's radius is the distance from its middle to the nearest nucleus. Counts are for one boundary.", "excess_volume_A3_per_A2": 0.32, "repeat_in_coincidence_cells": 1, "repeat's_area_A2": 38.2, "the_boundary's_plane_is": "a glide plane", "disturbed_atoms_per_nm2": 36.6, "net_bonds_missing_per_nm2": 20.9, "bonds_cut_in_separation_per_nm2": 44.5, "shortest_distances_A": {"bicrystal": {"W–W": 2.56}, "bulk": {"W–W": 2.74}}, "roomiest_hole's_radius_A": {"bicrystal": 2.19, "bulk": 1.77}}, "r²SCAN_sites": {"about": "The 7 most disturbed of the boundary's unlike sites, and then the bulk's.", "columns": ["element", "height_over_the_boundary_A", "in_each_repeat", "bonds", "shortest_bond_A", "mean_bond_A", "voronoi_volume_A3", "bader_charge_e"], "rows": [["W", 1.17, 2, 13, 2.56, 3.0, 18.0, 0.06], ["W", 0.04, 2, 13, 2.64, 2.99, 17.4, 0.03], ["W", 1.59, 2, 13, 2.66, 2.95, 17.0, 0.06], ["W", 2.43, 2, 13, 2.64, 2.96, 17.1, 0.0], ["W", 0.85, 2, 12, 2.56, 2.88, 16.3, -0.11], ["W", 3.25, 2, 13, 2.66, 2.92, 16.4, -0.04], ["W", 2.06, 2, 13, 2.61, 2.89, 15.9, -0.02], ["W", "bulk", null, 14, 2.74, 2.93, 15.9, 0.0]]}, "r²SCAN_other_forms": [{"repeat_in_coincidence_cells": 1, "boundary_energy_J_m2": 2.957, "excess_volume_A3_per_A2": 0.36}, {"repeat_in_coincidence_cells": 1, "boundary_energy_J_m2": 3.056, "excess_volume_A3_per_A2": 0.36}], "r²SCAN_structure": {"about": "The relaxed bicrystal, in Cartesian Å. One boundary lies at z = 13.22, and the other at about 0.", "cell": [[3.169, 0.0, 0.0], [1.584, 12.067, 0.0], [0.0, 0.0, 26.443]], "atoms": ["W 2.77 4.50 0.04", "W 1.24 6.50 0.85", "W 2.57 1.64 1.17", "W 2.73 8.60 1.59", "W 1.15 3.64 2.06", "W 4.45 10.71 2.43", "W 2.77 5.72 2.92", "W 1.18 0.73 3.25", "W 1.19 7.81 3.71", "W 2.75 2.81 4.13", "W 2.79 9.88 4.51", "W 1.18 4.89 4.97", "W 4.36 11.96 5.34", "W 2.77 6.98 5.80", "W 1.19 1.97 6.18", "W 1.19 9.05 6.61", "W 2.77 4.07 7.04", "W 2.77 11.12 7.42", "W 1.18 6.14 7.88", "W 2.78 1.14 8.25", "W 2.76 8.22 8.71", "W 1.21 3.22 9.09", "W 4.35 10.29 9.51", "W 2.78 5.31 9.97", "W 1.19 0.31 10.30", "W 1.09 7.39 10.79", "W 2.81 2.39 11.16", "W 2.82 9.50 11.63", "W 1.39 4.39 12.05", "W 4.30 11.60 12.37", "W 1.19 1.53 13.18", "W 1.98 7.57 13.26", "W 3.51 5.56 14.08", "W 2.19 10.43 14.39", "W 2.03 3.46 14.81", "W 3.61 8.43 15.28", "W 0.30 1.35 15.65", "W 1.98 6.34 16.15", "W 3.57 11.34 16.47", "W 3.56 4.26 16.93", "W 2.00 9.26 17.35", "W 1.97 2.18 17.73", "W 3.57 7.18 18.19", "W 0.39 0.10 18.56", "W 1.98 5.09 19.02", "W 3.56 10.10 19.40", "W 0.40 3.02 19.83", "W 1.98 8.00 20.26", "W 1.98 0.95 20.64", "W 3.57 5.93 21.10", "W 1.98 10.93 21.47", "W 1.99 3.85 21.93", "W 3.55 8.84 22.31", "W 0.40 1.77 22.73", "W 1.97 6.76 23.20", "W 3.57 11.76 23.52", "W 3.66 4.68 24.01", "W 1.94 9.67 24.38", "W 1.93 2.57 24.85", "W 3.36 7.67 25.27", "W 0.45 0.47 25.59", "W 3.56 10.53 26.40"]}, "run_times": ["search for the boundary's low forms, on the learned potential NEP89 (in LAMMPS) and the learned potential PET-MAD, 2 runs: 278 to 511 s each on 16 vCPUs (AMD EPYC).", "r²SCAN relaxation of the bulk, in our DFT code (1 atoms): 18 s on 16 vCPUs (AMD EPYC).", "r²SCAN relaxation of one form of the boundary, with single points of it and of the perfect crystal, in our DFT code, 5 runs (62 to 122 atoms): 196 to 786 s each on 16 vCPUs (AMD EPYC, Intel Xeon).", "r²SCAN single points of the bicrystal and the perfect crystal, in our DFT code, 3 runs (62 to 66 atoms): 754 to 1,084 s each on 16 vCPUs (AMD EPYC).", "search for the weakest cut, on the learned potential PET-MAD (62 atoms): 46 s on 16 vCPUs (AMD EPYC).", "r²SCAN relaxation and single point of the cleaved cell, in our DFT code, 2 runs (62 atoms): 1,028 to 1,133 s each on 16 vCPUs (AMD EPYC).", "PBEsol relaxation of the bulk, in our DFT code (1 atoms): 13 s on 16 vCPUs (AMD EPYC).", "PBEsol single points of the bicrystal and the perfect crystal, in our DFT code (62 atoms): 622 s on 16 vCPUs (Intel Xeon).", "PBEsol single point of the cleaved cell, in our DFT code (62 atoms): 633 s on 16 vCPUs (AMD EPYC).", "RPBE relaxation of the bulk, in our DFT code (1 atoms): 14 s on 16 vCPUs (AMD EPYC).", "RPBE single points of the bicrystal and the perfect crystal, in our DFT code (62 atoms): 403 s on 16 vCPUs (AMD EPYC).", "RPBE single point of the cleaved cell, in our DFT code (62 atoms): 433 s on 16 vCPUs (AMD EPYC)."]}